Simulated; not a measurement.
{"formula": "Cr3FeIr12", "space_group": "P4/mmm", "property": "Mössbauer parameters", "of": {"nucleus": "193Ir"}, "method": {"name": "r²SCAN", "program": "dft", "known_error": "These runs use the DFT code's usual PAW data, as the ground state did."}, "notes": ["The hyperfine field rests on the calculated magnetic order, leaves out its orbital and dipolar parts, which can be as large, and isn't given as a value. It has hardly been tested at this nucleus, and may be several times off.", "Spin–orbit coupling is left out, which can move the gradients at and beside Ir. In our tests it moved some heavy elements' by next to nothing, and Bi's in Bi₂Se₃ by over half.", "The gradients are those of the magnetic state, whose order, uneven filling of the orbitals or slight distortion can give a site a gradient or an asymmetry that the structure's symmetry forbids.", "The remaining notes are on the crystal's structure and ground state.", "r²SCAN puts the magnetic metals Cr, Fe and Co too low in energy beside many of their compounds, so one that has been made can seem unstable, most of all where that element is among its competing phases.", "r²SCAN can give a metal moments that are too large, or that the real one lacks, and can choose the wrong order."], "caution": "Some of these results are doubtful; see the notes after them.", "values": {"sites": {"Ir1": {"isomer_shift_mm_per_s": 0.66, "quadrupole_splitting_mm_per_s": -0.48, "Vzz_1e21_V_per_m2": -3.11, "asymmetry": 0, "Vzz_axis": "along c", "contact_hyperfine_field_T": null}, "Ir2": {"isomer_shift_mm_per_s": 0.32, "quadrupole_splitting_mm_per_s": -0.8, "Vzz_1e21_V_per_m2": -5.19, "asymmetry": 0, "Vzz_axis": "along c", "contact_hyperfine_field_T": null}, "Ir3": {"isomer_shift_mm_per_s": 0.67, "quadrupole_splitting_mm_per_s": -0.87, "Vzz_1e21_V_per_m2": -5.67, "asymmetry": 0, "Vzz_axis": "along c", "contact_hyperfine_field_T": null}, "Ir4": {"isomer_shift_mm_per_s": 0.66, "quadrupole_splitting_mm_per_s": -0.59, "Vzz_1e21_V_per_m2": -3.84, "asymmetry": 0.12, "Vzz_axis": "at right angles to c", "contact_hyperfine_field_T": null}, "Ir5": {"isomer_shift_mm_per_s": 0.52, "quadrupole_splitting_mm_per_s": -0.79, "Vzz_1e21_V_per_m2": -5.06, "asymmetry": 0.22, "Vzz_axis": "at right angles to c", "contact_hyperfine_field_T": null}}, "mean_isomer_shift_mm_per_s": 0.59}, "structure": {"cell": {"a": 3.807, "c": 15.231}, "sites": [["Cr", "1a", 0, 0, 0], ["Cr", "2g", 0, 0, 0.2495], ["Fe", "1b", 0, 0, 0.5], ["Ir", "1c", 0.5, 0.5, 0], ["Ir", "1d", 0.5, 0.5, 0.5], ["Ir", "2h", 0.5, 0.5, 0.2499], ["Ir", "4i", 0, 0.5, 0.1251], ["Ir", "4i", 0, 0.5, 0.374]], "relaxed_in": "r²SCAN", "starting_structure": "a calculated one from the Alexandria database"}, "ground_state": {"method": "r²SCAN", "program": "dft", "energy_above_hull_meV_per_atom": 13, "magnetic_order": "ferrimagnetic"}, "notes_on_the_results": {"notes": ["The parameters are for atoms at rest. Velocities are for the γ ray of 73 keV. The splitting has the sign of eQVzz, for the ground level's tabulated quadrupole moment Q of +751 mb (Stone, IAEA, INDC(NDS)-0833, 2021). A site's number counts its element's sites in the structure's order.", "At Ir1 the calculation gives a contact hyperfine field of size 49.6 T.", "At Ir2 the calculation gives a contact hyperfine field of size 42.2 T.", "At Ir3 the calculation gives a contact hyperfine field of size 35.8 T.", "At Ir4, a coarser mesh of k-points changes the quadrupole splitting by 0.04 mm/s.", "At Ir4 the calculation gives a contact hyperfine field of size 47.9 T.", "At Ir5 the calculation gives a contact hyperfine field of size 2.3 T.", "By Löwdin's projections in the DFT code, Ir2's d orbitals hold 7.97 electrons, and dxy + dx²−y² − (dxz + dyz)/2 − dz² is +0.09, with z along the axis of Vzz; Ir3's d orbitals hold 7.88 electrons, and dxy + dx²−y² − (dxz + dyz)/2 − dz² is +0.06, with z along the axis of Vzz; Ir5's d orbitals hold 7.92 electrons, and dxy + dx²−y² − (dxz + dyz)/2 − dz² is +0.07, with z along the axis of Vzz. These counts move charge from anions to cations, so they compare only between sites with like neighbours, and to about 0.03 electron. A positive imbalance makes Vzz more positive, but uneven p orbitals, which aren't counted, often outweigh it.", "The isomer shift is against Ir metal, from the density at the nucleus by a straight line that is fitted to the measured shifts of 7 sites. So few sites make the known error itself unsure, and five of them are complex ions, which we calculated in salts of our own choice."]}, "run_times": {"this_property": ["r²SCAN single point with electric field gradients (16 atoms, 864 k-points, spin-polarised): 87 s on 16 vCPUs (Intel Xeon).", "r²SCAN single point with electric field gradients on a coarser k-mesh as a check (16 atoms, 392 k-points, spin-polarised): 3.6 min on 4 vCPUs (Intel Xeon).", "r²SCAN single point (16 atoms, 972 k-points, spin-polarised): 73 s on 16 vCPUs (AMD EPYC).", "Together these used 57 vCPU-minutes."]}}